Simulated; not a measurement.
{"formula": "BaLa3Se4", "space_group": "P6_3/mmc", "property": "barrier to an atom's migration", "of": {"atom": "Ba", "mechanism": "interstitial", "path": "the easiest"}, "method": {"name": "r²SCAN+rVV10 in a supercell, on paths from nudged elastic bands in the learned potential PET-MAD", "program": "The DFT code, with UPET 0.3.1 and ASE 3.30 for the paths", "known_error": ""}, "notes": ["The barrier is the least energy, above the lowest form of one isolated interstitial, at which the hops that were found join into an endless path. The energy to make the interstitial, its binding to other defects, and zero-point motion are left out.", "The supercell has 64 atoms and repeats every 8.7 Å, with the crystal's lattice held. The interstitial is neutral, since the crystal is a metal.", "The potential's own figures and the hops' lengths come from structures that the learned potential PET-MAD relaxed and DFT didn't. The potential was trained on r²SCAN.", "The search follows a limited number of forms and hops, and can miss a lower path.", "Fixed settings of the search for hops, unless a run says otherwise: BFGS relaxes the defect's forms to 0.015 eV/Å or for 150 steps, whichever comes first. Each hop is first relaxed halfway along, in up to 5 of the roomiest ways past the atoms in between. Only hops that may bear on a barrier, and a few more, get a band, by one of those ways. Another way gets one only if its middle lies below that band's top, so a lower way can be missed. A band starts with 5 to 9 images between its ends, and has springs of 1 eV/Å² and the improved tangent. FIRE moves it to 0.3 eV/Å or for 25 steps, and then, with its top image climbing and looser limits for the others, to 0.04 eV/Å or for 80 steps. A band that passes a resting place is split there. A top image that hasn't settled is then moved on its own, by BFGS. A hop is given up if its ends relax to other places, if over 0.12 eV/Å is left on its top image, or if an atom jumps over 2.2 Å between images. In a larger cell BFGS relaxes each form and saddle to 0.01 eV/Å or for 110 steps, with a saddle kept from moving along its unstable mode, or along its band if none is found. It counts as lost there if its fastest atom's distance to one of its 4 nearest neighbours changes by over 0.3 Å. Any band still running 120 minutes into the search is stopped, and so is any relaxation at 180 minutes.", "Fixed settings of the denser bands in PET-MAD: up to 12 hops that still have no saddle, and may decide the easiest path or the barrier that was asked for, get such bands from two starts, and keep the lower. Those have 7 to 35 images between their ends, whatever number the run has set, and springs of 5 eV/Å². FIRE moves them whole for up to 250 steps, and only then do their top images climb, by BFGS. They are given up 220 minutes into the search, and in this potential the search's other two limits on time are 180 minutes longer than usual.", "Fixed settings of DFT's correction of a hop: it takes up to 10 quasi-Newton steps, which start from the potential's force constants and move no atom over 0.2 Å. They end once the next is predicted to change the energy by under 0.02 eV, or 0.06 after the last that is allowed, and that change is added. A saddle whose first forces reach 0.15 eV/Å (rms) is also tested by a step off it, if any step is left."], "structure": {"cell": {"a": 4.345, "c": 29.068}, "sites": [["Ba", "2c", "1/3", "2/3", 0.25], ["La", "2a", 0, 0, 0], ["La", "4f", "1/3", "2/3", 0.6183], ["Se", "4e", 0, 0, 0.1788], ["Se", "4f", "1/3", "2/3", 0.0597]], "relaxed_in": "r²SCAN+rVV10", "starting_structure": "a calculated one from the Alexandria database"}, "values": {"barrier_eV": 0.64, "path_crosses_the_crystal": "in the ab plane", "hops_calculated_in_DFT": [{"between": "form A and form B", "length_Å": 1.82, "direction": "along ⟨1 −1 0⟩", "saddle_above_the_lowest_form_eV": 0.64}], "energy_above_the_lowest_form_eV": {"form A": 0.0, "form B": 0.64}, "neighbours_of_the_atom_that_moves_farthest": {"at_the_limiting_saddle": "4 Se at 3.11 to 3.19 Å, 2 more Se at 3.89 Å, 2 La at 4.04 Å and 3 Ba at 3.11 to 3.42 Å", "nearest_other_atom_there": "Ba at 4.12 Å", "nearest_Se_there_had_they_not_moved": "2.94 to 3.10 Å", "nearest_Se_when_it_is_on_its_lattice_site": "6 at 3.25 Å"}, "by_the_learned_potential_alone": {"barrier_without_size_correction_eV": 0.45, "energies_along_the_limiting_hop_without_size_correction_eV": [0.0, 0.08, 0.25, 0.39, 0.45, 0.44, 0.43], "limiting_hop_bows_by_Å": 0.0}}, "ground_state": {"method": "r²SCAN+rVV10", "program": "dft", "energy_above_hull_meV_per_atom": 25, "magnetic_order": "none"}, "notes_on_the_results": {"notes": ["As the potential relaxes it in this supercell, without DFT, the interstitial can rest in several forms. Form A is at (0.67, 0.33, 0.25), with 6 Se at 3.19 Å, 2 La at 3.94 Å and 3 Ba at 3.00 Å. Form B, which is 0.44 eV higher, is a pair of Ba atoms 3.20 Å apart, in place of one on a site of Ba. Form C, which is 0.75 eV higher, is at (0.33, 0.67, 0.16), with 4 Se at 2.88 to 3.01 Å, 3 La at 3.13 Å and 1 Ba at 3.19 Å.", "The barrier isn't corrected for the strain between the defect and its periodic copies, which is often worth 0.1 eV. The potential's correction, from a cell of 256 atoms (17.4 Å), wasn't applied, since the potential misses r²SCAN+rVV10's energy for a form or saddle here by over 0.2 eV. With the larger cell's energies, the potential's own barrier would go from 0.45 to 0.52 eV. No elastic band was run there, and its forms and saddles were only relaxed again, so one of them may have turned into another.", "On the potential's interstitial and saddle, r²SCAN+rVV10 found forces of 0.12 eV/Å (rms). Relaxing them in r²SCAN+rVV10 moved atoms by up to 0.10 Å. That took 1 step for the interstitial and 1 step for the saddle.", "Joining hops into one network in all three directions takes 1.93 eV, by a calculation that rests partly on structures which only the potential relaxed.", "In the supercell the potential has 0.45 eV for the saddle that limits its own easiest path, and on the same structures, with no atom moved, a second potential, PET-OMat, has 0.43 eV."]}, "run_times": {"this_property": ["The learned potential PET-MAD, relaxations and nudged elastic bands for an interstitial's hops, then single points of the smaller cell in PET-OMat (65 atoms, at least 1 path, minima and saddles relaxed again with 257 atoms): 2.2 min on 16 vCPUs (AMD EPYC).", "The learned potential PET-MAD, finite-difference Hessian to precondition DFT's steps, 3 runs (65 atoms): 38 to 85 s each on 4 vCPUs (AMD EPYC), summing to 3.4 min.", "r²SCAN+rVV10 single point, 6 runs (65 atoms, 50 k-points): 53 s to 4.3 min each on 16 vCPUs, summing to 17 min.", "Together these used 5.3 vCPU-hours."]}}